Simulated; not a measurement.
{"formula": "BaTiO3", "space_group": "R3m", "property": "point defect", "of": {"defect": "La on Ti's site"}, "method": {"name": "DD-RSH-CAM supercell at one k-point, with the atoms relaxed from where r²SCAN left them after a search in PBEsol, and corrected for its size, with r²SCAN's changes of energy in a larger supercell of 130 atoms", "program": "VASP 6.6.1, with our DFT code for the band gap and the permittivities, and pydefect 0.10.1 for the correction", "known_error": "Four deep acceptors' levels were 0.4 to 1.2 eV deeper than measured; those tests had no larger supercell and no relaxation in the hybrid. This method failed a later check on impurities of many sorts, though it would have passed without the cases in Ge. It missed 6 of 24 measured levels, and we allowed at most a fifth. With each missed one put at a band edge, it was off by 19% of the gap on average, and a guess of mid-gap by 28%. That leaves out 82 more, which it hadn't settled or hadn't been run for. Of the 17 in hosts other than Ge it missed 3, and was off by 14%, against that guess's 25%."}, "notes": ["Charges from +1 to −1 were calculated, in a supercell of 60 atoms whose images lie 9.8 Å apart. There, at one mean-value k-point, away from Γ, VASP relaxed 16 defect structures with PBEsol, and then, with r²SCAN, the best at each charge that the defect held. A relaxation stops, often at its first step in the second functional, once it is predicted to gain under 4 meV more in the first or 8 meV in the second, and that gain is counted. One that runs out of steps may have up to 50 meV left. The size correction (after Kumagai and Oba) uses a static permittivity of 24 to 46 by axis.", "Where La has a partly filled d or f shell, its levels are less sure, since its starting structures and spins come from semilocal functionals, and a hybrid too can misplace such a shell.", "Only the nearest neighbours are listed, so longer bonds may be left out.", "The remaining notes are on the crystal's structure and ground state.", "The gap in r²SCAN is typically 20 to 30% too narrow, by our tests."], "structure": {"cell": {"a": 5.68, "c": 6.994}, "sites": [["Ba", "3a", 0, 0, 0], ["Ti", "3a", 0, 0, 0.4865], ["O", "9b", 0.1635, 0.8365, 0.3496]], "relaxed_in": "r²SCAN", "starting_structure": "a measured one from the Crystallography Open Database"}, "values": {"host_band_gap_eV": 5.22, "stable_charges": [0, -1], "further_charges_may_be_stable": true, "transition_levels": [{"charges": "0/-1", "above_valence_band_eV": 1.32, "below_conduction_band_eV": 3.91}], "capture_of_a_carrier": {"charge_before": 0, "captures": "electron", "zero_phonon_line_eV": 3.91, "relaxation_energy_eV": 1.31, "mean_phonon_energy_meV": 53, "huang_rhys_factor": 24.6, "classical_barrier_to_nonradiative_capture_eV": 1.29, "emission_peak_if_radiative_eV": 2.6, "emission_width_at_300_K_eV": 0.71}}, "ground_state": {"method": "r²SCAN", "program": "our DFT code", "energy_above_hull_meV_per_atom": 0, "magnetic_order": "none"}, "notes_on_the_results": {"notes": ["VASP then relaxed the perfect cell and three of the defect's structures in DD-RSH-CAM, on the same lattice. The perfect cell's atoms moved by up to 0.03 Å, which gained 0.18 eV, and the defect's structures were given the same moves beforehand. The valence-band top is the perfect cell's highest level, moved by r²SCAN's step from its k-point to the true top. The gap of 5.22 eV is DD-RSH-CAM's by our DFT code on r²SCAN's structure, plus the 0.26 eV by which relaxing widened it at the cell's k-point. DD-RSH-CAM's share of exact exchange falls from 100% at short range to 19% at long range, which is the inverse of the crystal's electronic permittivity, and is half way between at 0.3 Å. Where a band edge is made of d levels whose shell isn't full, DD-RSH-CAM's gap can be far too wide: by 1 to 3 eV in the monoxides from MnO to NiO (Liu et al., 2020, J. Phys.: Condens. Matter 32, 015502). In our tests it is 0.7 eV too wide in TiO₂, whose shell is empty, and in LiCoO₂, whose cobalt has no moment, it is 6.5 eV where HSE06 gives 4.2.", "With r²SCAN, VASP also relaxed the states that are stable or nearly so in a larger supercell, of 130 atoms whose images lie 12.7 Å apart, and corrected them likewise. That changed their energies by 0.00 eV at 0 and −0.03 eV at −1. DD-RSH-CAM wasn't run in that cell, and its energies at those charges are given the same changes.", "As the Fermi level rises through the gap, the defect's charge goes from 0 to −1. (0/−1) lies 1.32 eV above the valence-band top and 3.91 eV below the conduction-band bottom. No positive state was found to be stable in the gap (but no starting structure put a second hole into the first one's distortion).", "Counting from the valence-band top, the study from r²SCAN's energies, in HSE06's gap of 4.0 eV, has (0/−1) at 0.55 eV. That puts (0/−1) 3.41 eV below HSE06's conduction-band bottom. That study's energy at a charge of 0 isn't plain r²SCAN's, whose self-interaction tends to spread a carrier. The trapped hole's energy is taken from its orbital, as calculated in the same structure without that carrier.", "At a charge of −1, it has 6 O at 2.25 to 2.29 Å, where Ti had 6 O at 1.83 to 2.21 Å. At a charge of 0, with one unpaired electron and 71% of the atoms' spin on one O, it has 6 O at 2.27 to 2.31 Å, where Ti had 6 O at 1.83 to 2.21 Å.", "At a charge of +1 it can rearrange, but the best such structure that was found misses being stable by 0.13 eV where it comes nearest: it has 6 O at 2.17 to 2.38 Å, where Ti had 6 O at 1.83 to 2.21 Å, and one O atom has moved 1.7 Å off its site, and two O have formed a bond of 1.44 Å.", "The defect's own relaxation in DD-RSH-CAM gained 0.25 eV at +1, 0.16 eV at 0 and 0.09 eV at −1. With self-interaction taken out, the study in r²SCAN traps a hole 0.55 eV from the valence-band top, at a charge of 0. Methods can differ by half an eV or more on such a carrier, even on one structure.", "At a charge of 0 the defect can capture an electron from the conduction-band bottom, which frees 3.91 eV. The atoms then move, by 2.7 amu^½ Å in mass-weighted distance, and give 1.31 eV to phonons, so the emission peaks at 2.60 eV. Of that relaxation, 0.20 eV is the correction for the cell's size, mostly for the ions' polarisation beyond it. The motion and its forces are only those within the cell. By the forces that set off that motion, the phonons' mean energy is 53 meV, and so the Huang–Rhys factor is 25. That makes the band 0.62 eV wide at half its height in the cold, and 0.71 eV at 300 K. The two states' parabolas cross 1.3 eV up, which is the classical barrier to capture without light. Any error in DD-RSH-CAM's gap passes into these energies. Stiff modes rule the phonons' mean energy, so the Huang–Rhys factor is a lower bound. This hybrid's light wasn't checked against measurement.", "The functionals r²SCAN, HSE06 and DD-RSH-CAM agree that this defect can turn negative (an acceptor level), and that it is stable at a charge of 0 and −1. A level counts here however deep it is, and needn't dope the crystal. Further charges may be stable in each. The one level that can be compared is (0/−1): r²SCAN, HSE06 and DD-RSH-CAM put it 14%, 13% and 25% of the way up their gaps, and differ by 12% of the gap. These results aren't independent: each hybrid starts from r²SCAN's structures and spins and tries no other charge, and r²SCAN takes HSE06's band edges."]}, "run_times": {"this_property": ["Our DFT code, r²SCAN DFPT permittivity and Born charges with their ground state (5 atoms, 128 k-points, further k-points of its own for the field's response): 5 s on 4 vCPUs (AMD EPYC).", "Our DFT code, RPA@r²SCAN dielectric matrix at one q-point with its ground state (5 atoms, 2×2×2 k-mesh, 585 empty bands, 150 eV screening cutoff): 3 s on 4 vCPUs (AMD EPYC).", "Our DFT code, DD-RSH-CAM single point (5 atoms, 128 k-points): 12 s on 16 vCPUs (AMD EPYC).", "Our DFT code, DD-RSH-CAM's screened stand-in single point with band energies (5 atoms, 128 k-points, bands at 2 k-points): 19 s on 16 vCPUs (AMD EPYC).", "Our DFT code, r²SCAN single point, 2 runs (5 atoms): 6 s (128 k-points) and 8 s (9×9×9 k-mesh) on 4 vCPUs (AMD EPYC).", "Our DFT code, HSE06 single point with band energies (5 atoms, 128 k-points, bands at 2 k-points): 14 s on 16 vCPUs (AMD EPYC).", "Our DFT code, r²SCAN single point with band energies (5 atoms, 250 k-points, bands at 4 k-points): 6 s on 4 vCPUs (AMD EPYC).", "Our DFT code, r²SCAN DFPT Γ-point phonons, permittivity and Born charges with their ground state (5 atoms, 128 k-points, further k-points of its own for the field's response): 19 s on 4 vCPUs (AMD EPYC).", "pydefect, finite-size charge corrections, 27 runs: 1 to 3 s each on 4 vCPUs, summing to 64 s.", "Its runs, timed or not, include those on the perfect crystal, and the semilocal search for the defect's structures."]}}